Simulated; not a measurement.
{"formula": "Ca4SbPO", "space_group": "I4mm", "property": "large polarons", "method": {"name": "r²SCAN, by Fröhlich's model and Feynman's solution of it, from the band masses, the Born charges and the vibrations at Γ", "program": "dft", "known_error": "In our tests on six simple semiconductors and halides, the electrons' coupling lay within 20% of the value that follows from measurements in five (listed by Devreese, arXiv:cond-mat/0004497) and was half of it in CuCl (whose measured phonon we took from memory), and holes, edges of d or f bands and compounds of Pb, Bi or Po weren't tested."}, "notes": ["Spin–orbit coupling is left out. Where an edge is made of the levels of Sb, other than s levels, it can change that carrier's mass severalfold, and the other values change with the mass.", "Masses are in electron masses, at the polar phonons' energy from each band edge, and α is the Fröhlich coupling. The model leaves out short-range forces, which can trap a carrier whatever its α.", "Here k is in the reciprocal vectors of the cell that is given.", "The remaining notes are on the crystal's structure and ground state.", "The gap in r²SCAN is typically 20 to 30% too narrow, by our tests.", "With spin–orbit coupling a gap in r²SCAN is usually too narrow, so it needn't be nearer the real one than the gap without."], "structure": {"cell": {"a": 4.565, "c": 16.026}, "sites": [["Ca", "2a", 0, 0, 0], ["Ca", "2a", 0, 0, 0.3506], ["Ca", "4b", 0, 0.5, 0.1572], ["Sb", "2a", 0, 0, 0.8033], ["P", "2a", 0, 0, 0.5309], ["O", "2a", 0, 0, 0.1444]], "relaxed_in": "r²SCAN", "starting_structure": "a calculated one from the Open Quantum Materials Database"}, "values": {"electron_frohlich_coupling": 1.05, "electron_polaron_binding_meV": 36, "electron_polaron_mass_m_e": 0.36, "hole_frohlich_coupling": 1.36, "hole_polaron_binding_meV": 47, "hole_polaron_mass_m_e": 0.65, "mean_longitudinal_polar_phonon_meV": 34}, "ground_state": {"method": "r²SCAN", "program": "dft", "energy_above_hull_meV_per_atom": 5, "magnetic_order": "none"}, "notes_on_the_results": {"notes": ["ε∞ is 7.01 and ε₀ is 19.9, and 1/ε∞ − 1/ε₀, as a mean over directions, is 0.0916. The longitudinal polar modes that screen most lie between 18 and 54 meV.", "Electrons, at the zone-boundary point k = (0, 0, 1): the conductivity mass is 0.29, and α uses ⟨√m⟩² = 0.32. Summed over the polar modes, α is 1.05, and with a mean phonon of 34 meV the length √(ħ/2mω) is 18.6 Å. The polaron is bound by 36.3 meV, and its mass is 0.36. With the band's anisotropy, the coupling is taken to add to the polaron's mass as α = 1.22 would in a round band. By direction and band, the masses run from about 0.20 to 1.0 or more, so one mass stands for them only roughly.", "Holes, at Γ: the conductivity mass is 0.48, and α uses ⟨√m⟩² = 0.54, over 2 bands. Summed over the polar modes, α is 1.36, and with a mean phonon of 34 meV the length √(ħ/2mω) is 14.3 Å. The polaron is bound by 47.5 meV, and its mass is 0.65. With the band's anisotropy, the coupling is taken to add to the polaron's mass as α = 1.66 would in a round band. By direction and band, the masses run from about 0.16 to 2.0 or more, so one mass stands for them only roughly."]}, "run_times": {"this_property": ["r²SCAN DFPT Γ-point phonons, permittivity and Born charges with their ground state (7 atoms, 100 k-points, 1,600-point k-mesh for the density and further k-points of its own for the field's response): 55 s on 16 vCPUs (AMD EPYC).", "r²SCAN single point with band energies, 2 runs (7 atoms, 75 k-points, bands at 49 k-points): 11 to 12 s each on 4 vCPUs (AMD EPYC).", "Together these used 16 vCPU-minutes."]}}